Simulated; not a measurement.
{"formula": "LaYAu2Ge2", "space_group": "P3m1", "property": "optical response and colour of a metal", "method": {"name": "r²SCAN", "program": "dft", "known_error": "In our tests on 21 metals, its reflectance near 633 nm missed the measured one by 4 percentage points in the median, but by 19 to 28 in copper, TiN and AuAl₂, and in an earlier test by 38 in VN."}, "notes": ["The spectrum is that of independent particles, without local fields or spin–orbit coupling. The free electrons' damping isn't calculated, but taken as 0.1 eV. The transitions between bands are smeared by 0.1 eV, and their lifetimes, which would smooth peaks and dips, are left out.", "A reflectance is a flat surface's at normal incidence, and the colour is that of its mirror reflection in daylight. They and ε are means over polarisations. The film is free-standing and has that mean ε, and the sunlight is AM1.5G. The sphere is far smaller than the wavelength, and a value for a range is a mean over photon energy.", "r²SCAN puts the filled d bands of Au too high, so any transitions from them begin too low, in a true metal by some tenths of an eV. r²SCAN misplaces the f levels of La, so the transitions from or to them are unreliable."], "caution": "Some of these results are doubtful; see the notes after them.", "structure": {"cell": {"a": 4.455, "c": 7.815}, "sites": [["La", "1a", 0, 0, 0], ["Y", "1a", 0, 0, 0.4945], ["Au", "1b", "1/3", "2/3", 0.2924], ["Au", "1c", "2/3", "1/3", 0.7404], ["Ge", "1b", "1/3", "2/3", 0.7064], ["Ge", "1c", "2/3", "1/3", 0.2253]], "relaxed_in": "r²SCAN", "starting_structure": "a calculated one from the Open Quantum Materials Database"}, "values": {"unscreened_plasma_energy_of_free_electrons_eV": null, "polarisation_of_plasmon_and_onset": "none, as they are those of the mean ε", "lowest_plasmon_eV": null, "interband_onset_eV": null, "reflectance_percent": {"450 nm": 46, "550 nm": 59, "633 nm": 63, "650 nm": 64}, "permittivity_at_633_nm": {"ε1": -4.0, "ε2": 30}, "interband_ε2": {"0.5 eV": 8.5, "0.75 eV": 6.9, "1 eV": 12, "1.25 eV": 23, "1.5 eV": 39, "2 eV": 28, "3 eV": 14, "5 eV": 8.7}, "plasmonic_quality_−ε1/ε2_at_633_nm": 0.13, "colour_CIELAB": {"L*": 81, "a*": 1, "b*": 12, "C*": 12}, "sunlight_absorbed_by_an_opaque_piece_percent": 45, "daylight_through_a_10_nm_film_percent": 22, "width_of_hyperbolic_range_eV": 0.0, "absorption_of_a_small_sphere_in_water_um2_per_um3": {"400 to 700 nm": 15, "700 to 1350 nm": 2.0}, "mean_interband_ε2_from_800_to_2500_nm": 17}, "ground_state": {"method": "r²SCAN", "program": "dft", "energy_above_hull_meV_per_atom": 0, "magnetic_order": "none"}, "notes_on_the_results": {"notes": ["In this method it is a semimetal, whose few free carriers depend on how the Fermi level is smeared. Their plasma energy comes out about 1.4 eV (1.6 across c and 1.1 along c), which is too rough to count as a value, and the plasmon gets none either.", "Up to 8 eV, the mean ε₂ of the transitions between bands has a local peak of 41 at 1.7 eV. It is already over 1 at 0.3 eV, the lowest energy that is looked at, so no onset is given.", "At 633 nm, by axis, ε is 2.0 + 32i across c and −16 + 27i along c. Depending on the polarisation, it reflects 60% across c and 71% along c, a contrast of 11 points.", "The absorption of a small sphere of it in water has no strong, clear peak between 0.5 and 5 eV, but rises to 54 μm² per μm³ by 5 eV. The sphere's plasmon needs ε₁ near −3.5 and a small ε₂.", "From 7.13 eV to 8 eV, the highest that is looked at, ε₁ is negative for one polarisation and positive for another, and that is the widest of several such stretches. But to count as hyperbolic it has to be larger in size than ε₂ in both, and no such range is 0.05 eV wide. Within that stretch it comes nearest at 7.60 eV, where ε is −1.8 + 4.5i across c and 0.73 + 4.1i along c."]}, "run_times": {"this_property": ["r²SCAN single point with independent-particle optics (6 atoms, 576 k-points, 101 bands, k·p interpolation between the k-points): 1.8 min on 4 vCPUs (AMD EPYC)."]}}